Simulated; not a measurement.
{"formula": "Hf5Si3", "space_group": "P6_3/mcm", "property": "plasma frequency and Fermi velocity", "method": {"name": "r²SCAN", "program": "The DFT code and BoltzTraP2 26.3.1", "known_error": "In our tests on 28 metals, its plasma frequencies missed the measured ones by 13% in the median and were mostly too high, most of all in the magnets Fe and FeSn, at 1.7 and 2.6 times the measured."}, "notes": ["BoltzTraP2 interpolated the bands from 171 irreducible k-points. The sums over the Fermi surface are at 300 K, without spin–orbit coupling. The plasma frequency is Drude's, unscreened. All electrons are taken to have one mean free path λ, which isn't calculated. Correlations that make electrons heavier are left out."], "structure": {"cell": {"a": 7.86, "c": 5.485}, "sites": [["Hf", "4d", "1/3", "2/3", 0], ["Hf", "6g", 0.2529, 0, 0.25], ["Si", "6g", 0.6094, 0, 0.25]], "relaxed_in": "r²SCAN", "starting_structure": "a calculated one from the Materials Project"}, "values": {"plasma_frequency_eV": 2.93, "rms_fermi_velocity_1e5_m_per_s": 4.19, "resistivity_times_mean_free_path_1e-16_ohm_m2": 24.6, "lowest_plasma_frequency_eV": 2.62, "highest_plasma_frequency_eV": 3.47, "resistivity_times_mean_free_path_along_best_axis_1e-16_ohm_m2": 18.1, "resistivity_times_mean_free_path_along_worst_axis_1e-16_ohm_m2": 30.0}, "ground_state": {"method": "r²SCAN", "program": "dft", "energy_above_hull_meV_per_atom": 38, "magnetic_order": "none"}, "notes_on_the_results": {"notes": ["The plasma frequency is 2.62 eV in the ab plane and 3.47 along c, with a root mean square of 2.93.", "The resistivity times λ is 30.0 × 10⁻¹⁶ Ω m² in the ab plane and 18.1 along c, with a harmonic mean of 24.6."]}, "run_times": {"this_property": ["r²SCAN single point with band energies, 5 runs (16 atoms, 175 k-points): from 14 s (bands at 35 k-points) to 37 s (bands at 320 k-points) on 16 vCPUs (AMD EPYC), summing to 2.1 min.", "BoltzTraP2, band interpolation and Boltzmann transport, 3 runs (16 atoms, 7 bands): from 2 s (35 irreducible k-points) to 3 s (171 irreducible k-points) on 4 vCPUs (Intel Xeon), summing to 7 s.", "Together these used 35 vCPU-minutes."]}}